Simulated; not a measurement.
{"formula": "AlSe", "space_group": "P6_3/mmc", "property": "Seebeck coefficient against doping and temperature", "of": {"carriers": "electrons"}, "method": {"name": "Boltzmann equation at a constant relaxation time, on r²SCAN's bands with spin–orbit coupling and without rVV10", "program": "The DFT code and BoltzTraP2 26.3.1", "known_error": "In our only tests with gaps over 1 eV in r²SCAN, on three oxides and TiCoSb, whose gaps reach 2.2 eV, it fell short of all 14 measured coefficients, typically by a third. Our checks add no k-points between the lines that a note describes, so a value can occasionally be off by several times what they show, above all where many bands cross near an edge, as in a supercell."}, "notes": ["Each mass is that of one parabolic band with as many electrons and the same conductivity or Seebeck coefficient.", "The values without an axis are for grains of all orientations side by side.", "While one sign of carrier conducts, the coefficient depends on how the relaxation time changes with energy, and not on its length. The second set of values has scattering in proportion to the density of states, which in doped crystals missed measurements by more, nearly always falling short, and sometimes had the wrong sign.", "Doping only moves the Fermi level in the static crystal's bands, which is crude at 10²¹ per cm³. Phonon drag and polarons are left out, and whether the crystal can be so doped or so heated isn't calculated.", "The remaining notes are on the crystal's structure and ground state.", "The gap in r²SCAN+rVV10 is typically 20 to 30% too narrow, by our tests."], "values": {"net_doping_per_cm3": [1e+18, 1e+19, 1e+20, 1e+21], "seebeck_coefficient_microvolt_per_K": {"300 K": [-520, -324, -148, -43], "600 K": [-623, -425, -235, -83], "900 K": [-679, -482, -287, -116]}, "seebeck_coefficient_with_scattering_by_density_of_states_microvolt_per_K": {"300 K": [-468, -272, -97, -19], "600 K": [-557, -360, -172, -39], "900 K": [-612, -414, -222, -61]}, "seebeck_coefficient_by_axis_microvolt_per_K": {"a": {"300 K": [-521, -325, -150, -46], "600 K": [-626, -428, -239, -88], "900 K": [-684, -487, -292, -121]}, "c": {"300 K": [-518, -322, -145, -34], "600 K": [-615, -418, -227, -71], "900 K": [-666, -469, -274, -99]}}, "conductivity_over_relaxation_time_1e18_per_ohm_m_s": {"300 K": [0.057, 0.57, 5.6, 49], "600 K": [0.054, 0.54, 5.3, 46], "900 K": [0.05, 0.5, 4.9, 43]}, "conductivity_over_relaxation_time_by_axis_1e18_per_ohm_m_s": {"a": {"300 K": [0.059, 0.59, 5.8, 53], "600 K": [0.057, 0.57, 5.6, 51], "900 K": [0.054, 0.53, 5.3, 47]}, "c": {"300 K": [0.053, 0.53, 5.2, 40], "600 K": [0.049, 0.49, 4.8, 37], "900 K": [0.043, 0.43, 4.2, 33]}}, "undoped_seebeck_coefficient_microvolt_per_K": {"900 K": -93}, "undoped_seebeck_coefficient_with_scattering_by_density_of_states_microvolt_per_K": {"900 K": null}, "undoped_seebeck_coefficient_by_axis_microvolt_per_K": {"a": {"900 K": -661}, "c": {"900 K": 406}}, "undoped_conductivity_over_relaxation_time_1e18_per_ohm_m_s": {"900 K": 0.0016}, "undoped_conductivity_over_relaxation_time_by_axis_1e18_per_ohm_m_s": {"a": {"900 K": 0.0011}, "c": {"900 K": 0.0026}}, "undoped_carriers_of_each_sign_per_cm3": {"900 K": 1.8e+16}, "fermi_level_above_the_conduction_band_bottom_eV": {"300 K": [-0.09, -0.03, 0.05, 0.24], "600 K": [-0.24, -0.12, 0.01, 0.23], "900 K": [-0.42, -0.24, -0.05, 0.21]}, "conductivity_mass_in_electron_masses": {"300 K": [0.49, 0.49, 0.5, 0.58], "600 K": [0.52, 0.52, 0.53, 0.61], "900 K": [0.56, 0.56, 0.57, 0.66]}, "seebeck_mass_in_electron_masses": {"300 K": [1.2, 1.2, 1.3, 1.4], "600 K": [1.4, 1.4, 1.4, 1.5], "900 K": [1.4, 1.4, 1.4, 1.4]}, "highest_power_factor_over_relaxation_time_1e10_W_per_m_K2_s": {"300 K": 14, "600 K": 38, "900 K": 61}, "doping_at_that_power_factor_per_cm3": {"300 K": 3e+20, "600 K": 4e+20, "900 K": 6e+20}, "seebeck_coefficient_at_that_power_factor_microvolt_per_K": {"300 K": -91, "600 K": -137, "900 K": -154}, "with_a_coefficient_of_at_least_100_microvolt_per_K": {"highest_power_factor_over_relaxation_time_1e10_W_per_m_K2_s": {"300 K": 14}, "doping_at_that_power_factor_per_cm3": {"300 K": 2e+20}, "seebeck_coefficient_at_that_power_factor_microvolt_per_K": {"300 K": -101}}, "gap_of_these_bands_eV": 1.45}, "structure": {"cell": {"a": 3.746, "c": 16.481}, "sites": [["Al", "4f", "1/3", "2/3", 0.1718], ["Se", "4f", "1/3", "2/3", 0.6023]], "relaxed_in": "r²SCAN+rVV10", "starting_structure": "a calculated one from the Alexandria database"}, "ground_state": {"method": "r²SCAN+rVV10", "program": "dft", "energy_above_hull_meV_per_atom": 11, "magnetic_order": "none"}, "notes_on_the_results": {"notes": ["The bands have a gap of 1.45 eV, against a gap of 1.47 eV without spin–orbit coupling.", "The sums count the calculated bands' states within 1.2 eV of the band edges, with BoltzTraP2's limit on the Fermi function's argument (fd._FD_XMAX) set to 60. For the second set, our script finds the mean squared velocity at each energy in bins of 0.005 meV, on up to eight randomly shifted k-meshes.", "BoltzTraP2 interpolated the bands from 275 k-points that symmetry leaves distinct, and misses further points near the edges by about 1 meV. The crystal's lattice planes lie up to 16.5 Å apart, so each k-point near a band edge was put on a line of 12 across the zone, at right angles to those planes. As a check, the sums were repeated with lines of half as many, and with a Fourier series that is smoother from one line to the next, each time with other random shifts. That changes the given tables of Seebeck coefficients and conductivities by 4% or less, with a coefficient's size taken as at least 86 μV/K and at most 500. Any that it changes by over 5%, or doesn't give, is null, as is an axis's coefficient wherever its conductivity is. So is any mass or power factor that rests on one, or itself changes by over 10%, or whose best doping isn't settled.", "The undoped values hang on the gap, and the coefficient above all on the assumption that electrons and holes have the same relaxation time. At 900 K they hold only for a perfect crystal, since a real one's defects can outnumber so few carriers. At 300 and 600 K so few carriers cross the gap that they aren't given.", "The highest power factor is sought among the dopings of 10¹⁷ to 10²¹ per cm³ that give the coefficient the carriers' own sign, and leave the Fermi level within 0.5 eV of the gap. At 300 K its coefficient is under 100 μV/K in size, so the carriers' own conduction of heat would leave a poor thermoelectric."]}, "run_times": {"this_property": ["r²SCAN single point, 2 runs (8 atoms): 6 s (72 k-points) and 8 s (300 k-points) on 4 vCPUs (AMD EPYC).", "r²SCAN single point with band energies, 3 runs (8 atoms, 72 k-points): from 6 s (bands at 10 k-points) to 10 s (bands at 56 k-points) on 4 vCPUs (AMD EPYC), summing to 23 s.", "r²SCAN+SOC single point with band energies, 3 runs (8 atoms, 72 k-points): from 14 s (bands at 28 k-points) to 27 s (bands at 91 k-points) on 16 vCPUs (Intel Xeon), summing to 59 s.", "r²SCAN+SOC single point with band energies (8 atoms, 72 k-points, bands at 174 k-points): 89 s on 4 vCPUs (Intel Xeon).", "BoltzTraP2, band interpolation and Boltzmann transport, 3 runs (8 atoms, 4 bands): from 5 s (275 irreducible k-points) to 6 s (203 irreducible k-points) on 4 vCPUs (AMD EPYC), summing to 16 s.", "Together these used 25 vCPU-minutes."]}}